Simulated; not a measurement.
{"property": "core-level binding energies and their shifts (XPS)", "surface": "TiN(111), with a full layer of O in the places of the next N, and H on one O in three", "species": "Mo(NMe2)4 (tetrakis(dimethylamido)molybdenum), after a reaction on the surface. It has become C8H27MoN4 (with H3 from the slab, bonded to the surface's O). Within the slab 3 O–H bonds opened.", "structure_from": "r²SCAN+rVV10 in our DFT code relaxed it, after a search with a learned potential. That search was for the whole adsorbate and met this product on the way, so other products may lie lower, and the barrier to it wasn't calculated. In that functional it lies at -2.19 eV from the clean slab and the free adsorbate.", "series": ["Core levels of the products of the adsorption of compounds of Mo on TiN(111), with a full layer of O in the places of the next N, and H on one O in three, changing the ligands", "Core levels of the products of the adsorption of the compounds M(NMe2)4 on TiN(111), with a full layer of O in the places of the next N, and H on one O in three, changing the central atom M", "Core levels of the products of the adsorption of Mo(NMe2)4 on the metals, nitrides and oxides that meet in selective deposition, changing the surface", "Core levels of the products of the adsorption of Mo(NMe2)4 on TiN(111), changing how the surface is ended"], "slab": "The slab was cut from the bulk crystal, with 7 atomic layers, of which 4 are Ti. The lowest 3 are held at the bulk's places. A held layer of O covers its back. Here its cell has 48 Ti, 40 N, 24 O, 28 H, Mo and 8 C in all, on 0.93 nm², which makes 1.08 of the added species per nm². The full, ordered layer is an idealised ending.", "definition": "A binding energy is the energy that takes one electron out of that atom's core shell, with the other electrons relaxed and the nuclei held, as in the main line of an X-ray photoelectron spectrum (XPS). It counts from the Fermi level. For a shift from a gas, the clean face's work function is added. A shift is this line less the other, so that a positive one is a higher binding energy. Its initial-state part is the change in the depth of the shell's Kohn–Sham level without a hole, and its final-state part is the rest, which is negative where the hole is better screened. Satellites, multiplets and vibrations are left out.", "method": "Plane-wave PAW DFT in VASP 6.6.1, in r²SCAN, RPBE and PBEsol, all on that one structure, with a cutoff of 450 eV, real-space projectors, Gaussian smearing of 0.15 eV, a shifted 3×3 mesh, and the Coulomb kernel cut off across the vacuum. The PAW files are Ti_sv, N_GW, O, H, Mo_sv and C. Each energy is the difference of two self-consistent total energies, with and without the hole (ΔSCF). The hole is spherical and has no spin, and the rest of the core is frozen. The runs have no spin. The electron goes to the Fermi level. Our own classical correction, for a charge and its mirror image with the calculated dipole, takes out the repulsion of the hole's periodic images. Charges are Bader's, from critic2, and count the hole's own. They're only a rough guide to a shift, since a hole makes its atom's basin swell, and the border between two atoms of one element moves easily. So a species' gain of Bader electrons overstates what the hole draws from the slab, most of all where its atom is bonded to the surface. A bond here is a distance within about 0.4 Å of the sum of two covalent radii.", "scale": "The calculation gives only differences, so each functional is made to match one measured line of each element, which no shift depends on: Mo 3d5/2 at 227.9 eV from the Fermi level in molybdenum (as given by the X-Ray Data Booklet); N 1s at 405.52 eV in NH3 gas (as given by Jana and Herbert, 2023); C 1s at 290.84 eV in CH4 gas (as given by Wang and Chong, 2025); O 1s at 539.9 eV in H2O gas (as given by Ozaki et al., 2016); Ti 2p3/2 at 453.8 eV from the Fermi level in titanium (as given by the X-Ray Data Booklet).", "known_errors": "Our lab check was on faces of metals, clean and with atoms or small molecules. r²SCAN missed 19 measured shifts of the substrate's own top atoms by 0.07 eV on average, or 20% of their mean size (RPBE by 0.06 eV and PBEsol by 0.06 eV), and by 0.1 at most, and had the right sign in 15 of the 15 of 0.2 eV or more. It missed 34 binding energies by 0.20 eV on average, or 0.05% (RPBE by 0.26 eV and PBEsol by 0.27 eV), and by 0.7 at most. In a change of those from one species or surface to another it missed by 0.29 eV, or 23% of the changes' mean size. That met our own marks. It had no case like this one, with such a species on this sort of substrate, so these values' errors may be larger. A transition metal's own line in a compound is less sure: r²SCAN missed 6 measured shifts of Ti, Cr, Fe and Co between gases by 0.45 eV on average, or 18% (HSE06 by 0.30 eV). The scale of Mo and Ti is set in a metallic crystal, and carries over to other materials less well. On such scales r²SCAN's binding energies of gases were off from measurements by -0.1 to +0.1 eV for Sn, -1.2 to -0.3 eV for Ti, -1.1 to -0.3 eV for Cr, +0.3 to +0.4 eV for Fe and +0.2 to +0.9 eV for Co (at most 0.3%), and no other element was tested. A distance between such a line and another element's has that error too, and shifts between like compounds should be surer. On the molecules by which we chose the PAW files, r²SCAN's shifts differed on average from those of all-electron PySCF, whose whole core relaxes, by 0.17 eV for Mo (3%; 4 molecules; 0.04 eV in the final-state part alone), 0.04 eV for N (1%; 8 molecules; 0.02 eV in the final-state part alone), 0.05 eV for C (1%; 10 molecules; 0.03 eV in the final-state part alone), 0.03 eV for O (2%; 8 molecules; 0.05 eV in the final-state part alone) and 0.09 eV for Ti (3%; 3 molecules; 0.10 eV in the final-state part alone). In tests on Al, Cu or Ru, a line moved by 0.02 eV on average and 0.07 at most with the holes twice as far apart, at the same coverage (6 holes, in PBEsol); by 0.01 eV on average and 0.02 at most with a finer k-mesh (6 holes, in PBEsol); by 0.04 eV on average and 0.14 at most with a cutoff of 600 eV and exact projectors (6 holes, in r²SCAN). At the top of a tall species the holes' distance moved one by 0.11 eV. No thicker slab of a metal was tested. No shift of a surface species from a free molecule was checked against measurements, and such a one also has the error of the face's vacuum level. The lines are for this coverage, and include the field of the species in the other cells. In three PBEsol tests outside metals, a quarter of the coverage moved a line by 0.14 to 0.37 eV, or 14 to 27% of the species' change to the vacuum level. A line also depends on its structure: bonds 0.02 Å shorter moved one molecule's Hf 4f by 0.22 eV.", "substrate": {"about": "Its own lines are of a hole in a supercell of 128 atoms of the bulk crystal, at the slab's calculated lattice. The scales' crystals have lattices of their own, so even a pure metal's line can differ a little from the one that sets its scale.", "binding_energy_eV": {"Ti 2p3/2": {"r²SCAN": 454.73, "RPBE": 454.75, "PBEsol": 454.76}, "N 1s": {"r²SCAN": 397.22, "RPBE": 397.22, "PBEsol": 397.43}}, "clean_face's_work_function_eV": {"r²SCAN": 3.48, "RPBE": 3.35, "PBEsol": 3.56}, "work_function_with_the_species_in_r²SCAN_eV": 2.34}, "lines": [{"line": "Mo 3d5/2", "atom": "Mo1", "which_is": "Mo in C8H27MoN4, bonded to 4 N, and to O of the surface", "atoms_like_it_with_itself": 1, "bond_lengths_ang": {"N": [1.96, 2.21, 2.28, 2.28], "surface O": [2.15]}, "height_over_the_clean_face's_outermost_heavy_atom_ang": 2.3, "binding_energy_eV": {"r²SCAN": 227.7, "RPBE": 227.7, "PBEsol": 227.76}, "shifts": [{"from": "free Mo(NMe2)4's Mo bonded to 4 N", "eV": {"r²SCAN": -2.31, "RPBE": -2.27, "PBEsol": -1.96}, "initial-state_part_in_r²SCAN_eV": 0.99, "final-state_part_in_r²SCAN_eV": -3.3}], "in_r²SCAN": {"bader_charge_without_and_with_the_hole_e": [1.63, 1.3], "species'_gain_of_bader_electrons_with_the_hole": 1.09, "correction_for_the_hole's_images_already_included_eV": 0.0}}, {"line": "N 1s", "atom": "N2", "which_is": "N in C8H27MoN4, bonded to H, 2 C and Mo", "atoms_like_it_with_itself": 3, "bond_lengths_ang": {"H": [1.02], "C": [1.47, 1.48], "Mo": [2.28]}, "hydrogen_bonds": ["donated to O, 2.10 Å from the H", "donated to O, 2.00 Å from the H"], "height_over_the_clean_face's_outermost_heavy_atom_ang": 2.3, "doubt": "With a hole in every cell the work function is under 2 eV, so the species probably draws too many electrons. In one such test, putting the holes twice as far apart cut those by 30%, and the line by 0.11 eV.", "binding_energy_eV": {"r²SCAN": 400.35, "RPBE": 400.39, "PBEsol": 400.43}, "shifts": [{"from": "the substrate's own line", "eV": {"r²SCAN": 3.13, "RPBE": 3.17, "PBEsol": 3.0}, "initial-state_part_in_r²SCAN_eV": 1.27, "final-state_part_in_r²SCAN_eV": 1.86}, {"from": "free Mo(NMe2)4's N bonded to 2 C and Mo", "eV": {"r²SCAN": 0.76, "RPBE": 0.71, "PBEsol": 0.73}, "initial-state_part_in_r²SCAN_eV": 1.7, "final-state_part_in_r²SCAN_eV": -0.94}], "in_r²SCAN": {"bader_charge_without_and_with_the_hole_e": [-1.18, -1.23], "species'_gain_of_bader_electrons_with_the_hole": 0.61, "range_of_the_like_atoms'_initial-state_shifts_from_this_one_eV": [-0.01, 0.16], "correction_for_the_hole's_images_already_included_eV": -0.03}}, {"line": "C 1s", "atom": "C3", "which_is": "C in C8H27MoN4, bonded to 3 H and N", "atoms_like_it_with_itself": 8, "bond_lengths_ang": {"H": [1.09, 1.09, 1.1], "N": [1.48]}, "height_over_the_clean_face's_outermost_heavy_atom_ang": 2.8, "doubt": "With a hole in every cell the work function is under 2 eV, so the species probably draws too many electrons. In one such test, putting the holes twice as far apart cut those by 30%, and the line by 0.11 eV.", "binding_energy_eV": {"r²SCAN": 286.34, "RPBE": 286.33, "PBEsol": 286.3}, "shifts": [{"from": "free Mo(NMe2)4's C bonded to 3 H and N", "eV": {"r²SCAN": -0.75, "RPBE": -0.81, "PBEsol": -0.68}, "initial-state_part_in_r²SCAN_eV": 0.8, "final-state_part_in_r²SCAN_eV": -1.55}], "in_r²SCAN": {"bader_charge_without_and_with_the_hole_e": [0.3, -0.81], "species'_gain_of_bader_electrons_with_the_hole": 0.66, "range_of_the_like_atoms'_initial-state_shifts_from_this_one_eV": [-0.06, 0.41], "correction_for_the_hole's_images_already_included_eV": -0.03}}, {"line": "N 1s", "atom": "N4", "which_is": "N in C8H27MoN4, bonded to 2 C and Mo", "atoms_like_it_with_itself": 1, "bond_lengths_ang": {"C": [1.45, 1.45], "Mo": [1.96]}, "height_over_the_clean_face's_outermost_heavy_atom_ang": 4.2, "doubt": "With a hole in every cell the work function is under 2 eV, so the species probably draws too many electrons. In one such test, putting the holes twice as far apart cut those by 30%, and the line by 0.11 eV. The hole draws much of an electron from the slab, although it lies over 4 Å above the surface. That state may be weak in a spectrum, whose main line would then lie higher.", "binding_energy_eV": {"r²SCAN": 398.72, "RPBE": 398.82, "PBEsol": 398.99}, "shifts": [{"from": "the substrate's own line", "eV": {"r²SCAN": 1.5, "RPBE": 1.6, "PBEsol": 1.55}, "initial-state_part_in_r²SCAN_eV": 0.7, "final-state_part_in_r²SCAN_eV": 0.8}, {"from": "free Mo(NMe2)4's N bonded to 2 C and Mo", "eV": {"r²SCAN": -0.87, "RPBE": -0.86, "PBEsol": -0.72}, "initial-state_part_in_r²SCAN_eV": 1.13, "final-state_part_in_r²SCAN_eV": -2.0}], "in_r²SCAN": {"bader_charge_without_and_with_the_hole_e": [-1.15, -1.14], "species'_gain_of_bader_electrons_with_the_hole": 0.87, "correction_for_the_hole's_images_already_included_eV": -0.07}}, {"line": "O 1s", "atom": "O5", "which_is": "surface O bonded to 3 Ti, and to Mo of the species", "atoms_like_it_with_itself": 1, "bond_lengths_ang": {"Ti": [2.09, 2.12, 2.15], "species Mo": [2.15]}, "height_over_the_clean_face's_outermost_heavy_atom_ang": 0.1, "binding_energy_eV": {"r²SCAN": 530.68, "RPBE": 530.58, "PBEsol": 530.83}, "in_r²SCAN": {"bader_charge_without_and_with_the_hole_e": [-1.32, -0.86], "correction_for_the_hole's_images_already_included_eV": 0.0}}, {"line": "O 1s", "atom": "O6", "which_is": "surface O bonded to 3 Ti", "atoms_like_it_with_itself": 3, "bond_lengths_ang": {"Ti": [1.96, 1.99, 2.0]}, "hydrogen_bonds": ["accepted from N, 1.78 Å from the H"], "height_over_the_clean_face's_outermost_heavy_atom_ang": -0.1, "binding_energy_eV": {"r²SCAN": 530.17, "RPBE": 530.06, "PBEsol": 530.29}, "in_r²SCAN": {"bader_charge_without_and_with_the_hole_e": [-1.24, -0.81], "range_of_the_like_atoms'_initial-state_shifts_from_this_one_eV": [-0.01, 0.05], "correction_for_the_hole's_images_already_included_eV": 0.0}}], "agreement_of_the_functionals": {"shifts_whose_sign_they_agree_on": 6, "shifts_whose_sign_they_disagree_on": 0, "their_mean_span": "0.16 eV, or 10% of the shifts' mean size"}, "clean_face's_top_atoms'_binding_energies_in_r²SCAN_eV": ["O bonded to H and 3 Ti, 0.0 Å deep: 532.67", "N bonded to 6 Ti, 2.3 Å deep: 397.35", "O bonded to 3 Ti, 0.1 Å deep: 530.14"], "structure": {"about": "In Å, with z along the outward normal. The atoms with lines are numbered, and the rest of the species and the slab's nearest atoms follow.", "cell_ang": [[10.347, 0.0, 0.0], [-5.174, 8.961, 0.0], [0.0, 0.0, 26.0]], "atoms": ["Mo1 0.00 0.00 0.00", "N2 2.28 0.00 0.01", "C3 -1.68 -2.65 0.55", "N4 0.10 0.33 1.93", "O5 -0.02 -0.06 -2.15", "O6 -2.59 1.41 -2.43", "H 2.47 -0.13 -0.98", "H -0.38 -2.36 -0.94", "H -2.52 0.61 -0.84", "C -3.17 0.25 1.06", "N -2.15 0.73 0.11", "C -2.05 2.21 0.25", "H -4.05 0.90 1.05", "H -2.75 0.23 2.07", "H -3.49 -0.75 0.79", "H -1.22 2.58 -0.35", "H -1.91 2.46 1.30", "H -2.96 2.69 -0.13", "C 0.03 -0.64 3.01", "C 0.26 1.66 2.50", "H -0.12 -1.64 2.62", "H -0.80 -0.41 3.70", "H 0.95 -0.63 3.61", "H 1.15 1.71 3.14", "H 0.37 2.41 1.71", "H -0.60 1.93 3.13", "C 2.69 1.38 0.34", "C 3.15 -0.94 0.73", "H 3.70 1.59 -0.03", "H 2.02 2.11 -0.12", "H 2.67 1.49 1.43", "H 4.19 -0.60 0.69", "H 3.08 -1.92 0.27", "H 2.83 -1.00 1.77", "C 0.71 -3.11 0.50", "N -0.36 -2.18 0.08", "H 1.04 -2.90 1.52", "H 1.54 -3.00 -0.19", "H 0.36 -4.14 0.43", "H -2.44 -2.18 -0.06", "H -1.83 -2.41 1.60", "H -1.76 -3.74 0.41", "O -0.01 -3.07 -2.41", "Ti -4.31 1.43 -3.37", "Ti -1.72 2.92 -3.38", "Ti -1.69 -0.09 -3.40", "O 2.60 -1.56 -2.38", "O 2.60 1.39 -2.42", "Ti 0.88 1.42 -3.37", "Ti 0.88 -1.57 -3.39", "O 0.00 2.89 -2.37", "O -2.57 -1.57 -2.38", "Ti -6.86 -0.08 -3.42", "N -3.44 -0.07 -4.61", "N -3.44 2.91 -4.60", "N -0.84 1.41 -4.59", "O -2.58 4.40 -2.38", "H -5.17 -3.08 -1.32", "Ti -1.74 -3.08 -3.39", "O -5.16 -0.08 -2.39", "O -5.17 2.90 -2.39", "N -0.85 -1.57 -4.60", "N 1.73 -0.09 -4.59", "O -2.58 -4.57 -2.38", "Ti -2.58 1.40 -5.82", "Ti -4.25 -1.50 -3.41"]}, "run_times": ["the ground state of a slab in VASP, in PBEsol and then RPBE and then r²SCAN (149 atoms): 2,923 s on 16 vCPUs (Intel Xeon).", "a core hole of a slab in VASP, in PBEsol and then RPBE and then r²SCAN, 6 runs (149 atoms): 4,854 to 8,111 s each on 16 vCPUs (AMD EPYC)."]}